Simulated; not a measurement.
{"formula": "Ni9Ge2Si", "space_group": "P4/mmm", "property": "electric field gradients and quadrupole couplings", "method": {"name": "r²SCAN", "program": "our DFT code", "known_error": "In our tests on 74 crystals, none a known magnet or with a U, 83 quadrupole couplings lay typically 10% from the measured ones, but small ones can be far off, and in four salts with nearly degenerate d orbitals Fe's Mössbauer splittings were mostly 1.6 to 3 times too large."}, "notes": ["The gradients are for atoms at rest. Vzz is the tensor's principal value of largest size. A coupling is the size of eQVzz/h, for the isotope's tabulated quadrupole moment Q (Stone, IAEA, INDC(NDS)-0833, 2021). A site's number counts its element's sites in the structure's order.", "The gradient at Ni1, Ni2, Ni3 and Ni4 is less sure than the known error says. In our repeats of gradients over 0.3 × 10²¹ V/m² that passed our other checks, our DFT code's and VASP's sizes differed by over a quarter at 17 of 48 sites of Ni and 12 of 44 of Ir, against 4% of all others.", "The gradients are those of the magnetic state, whose order, uneven filling of the orbitals or slight distortion can give a site a gradient or an asymmetry that the structure's symmetry forbids. Where it makes a site's atoms differ, the largest is given. An NQR line leaves out the hyperfine field of that order, which would split it."], "caution": "Some of these results are doubtful; see the notes after them.", "structure": {"cell": {"a": 3.51, "c": 10.531}, "sites": [["Ni", "1a", 0, 0, 0], ["Ni", "2e", 0, 0.5, 0.5], ["Ni", "2g", 0, 0, 0.331], ["Ni", "4i", 0, 0.5, 0.161], ["Ge", "2h", 0.5, 0.5, 0.3312], ["Si", "1c", 0.5, 0.5, 0]], "relaxed_in": "r²SCAN", "starting_structure": "a calculated one from the Alexandria database"}, "values": {"sites": {"Ni1": {"Vzz_1e21_V_per_m2": -4.95, "asymmetry": 0.0, "isotope": "61Ni", "quadrupole_coupling_size_MHz": 19.4, "highest_NQR_line_MHz": 9.7}, "Ni2": {"Vzz_1e21_V_per_m2": -5.06, "asymmetry": 0.0, "isotope": "61Ni", "quadrupole_coupling_size_MHz": 19.8, "highest_NQR_line_MHz": 9.91}, "Ni3": {"Vzz_1e21_V_per_m2": -5.05, "asymmetry": 0.0, "isotope": "61Ni", "quadrupole_coupling_size_MHz": 19.8, "highest_NQR_line_MHz": 9.89}, "Ni4": {"Vzz_1e21_V_per_m2": -5.01, "asymmetry": 0.01, "isotope": "61Ni", "quadrupole_coupling_size_MHz": 19.6, "highest_NQR_line_MHz": 9.8}, "Ge": {"Vzz_1e21_V_per_m2": 0.54, "asymmetry": 0.0, "Vzz_axis": "along c", "isotope": "73Ge", "quadrupole_coupling_size_MHz": 2.55, "highest_NQR_line_MHz": 0.424}, "Si": {"Vzz_1e21_V_per_m2": -0.36, "asymmetry": 0.0}}}, "ground_state": {"method": "r²SCAN", "program": "our DFT code", "energy_above_hull_meV_per_atom": 0, "magnetic_order": "ferromagnetic", "kind_of_order_is_decided_in_this_method": false}, "notes_on_the_results": {"notes": ["By Löwdin's projections, Ge's p orbital along the axis of Vzz holds 1.04 electrons, and the two across it 1.04 each on average. These counts move charge from anions to cations, so they compare only between sites with like neighbours, and to about 0.03 electron. In our tests an imbalance of under 0.2 electron followed the gradient poorly.", "At Ni1, Ni2, Ni3, Ni4 and Si, a coarser mesh of k-points may change the gradient by up to a quarter, or by 0.04 × 10²¹ V/m² where it is small.", "The remaining notes are on the crystal's structure and ground state.", "The magnetic order is undecided, since no order with opposed spins was tried. DFT often gives a metal weak moments that the real one lacks, so this one's may not be real."]}, "run_times": {"this_property": ["Our DFT code, r²SCAN single point with electric field gradients, 2 runs (12 atoms, spin-polarised): 89 s (726 k-points) and 2.0 min (1,352 k-points) on 16 vCPUs (AMD EPYC).", "Our DFT code, r²SCAN single point (12 atoms, 726 k-points, spin-polarised): 97 s on 16 vCPUs (AMD EPYC).", "Together these used 82 vCPU-minutes."]}}